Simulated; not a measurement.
{"formula": "Ni2PuO6", "space_group": "Pnnm", "property": "relaxed structure and formation energy", "method": {"name": "r²SCAN+U (U = 2.4 eV on Ni)", "program": "dft", "known_error": "On oxides and halides with a U in our tests, it missed measured formation enthalpies by 0.03 eV per atom and volumes by 1% on average."}, "notes": ["A learned potential took the relaxation's first steps, and DFT finished it. No distortion of lower symmetry was looked for, except any that an order of spins or orbitals brings, so the crystal may be unstable against one.", "The values with spin–orbit coupling rest on a further run, with no atom moved and the spins started along c. All the others leave it out. With Pa to Cm we haven't tested the coupling's effect on the formation energy against measurement, and it can differ much between functionals and between programs.", "The hull is built from a list of measured and predicted phases of these elements, in the same method. Most of those were relaxed by a learned potential and then loosely by DFT, which in a few left the potential's cell as it was.", "The energies of the metals with a U, and of O₂, F₂ and Cl₂, each have a shift that is fitted to measured formation enthalpies.", "The density takes Pu's mass number as 244.", "The states at the Fermi level are averaged over about 0.1 eV.", "A label such as O1 counts that element's sites, in the structure's order.", "Our list of phases has no other structure of this formula, so none was compared.", "A partly filled 5f shell has several states in r²SCAN, and a calculation can end in one that is up to 0.1 eV per atom above the lowest, with another gap and another ranking of the magnetic orders.", "The moments on plutonium are the spins alone, without the orbital moment, which opposes the spin and is usually as large or larger. The real moments on plutonium, and their order, may be quite different, or they may vanish.", "Plutonium has no stable isotope, so this crystal is radioactive.", "r²SCAN puts the filled 5f levels of plutonium too high and the empty ones too low, which can close a gap, and then makes its magnetic order unreliable.", "r²SCAN+U can choose the wrong magnetic order, or give one to a crystal that really has none."], "caution": "Some of these results are doubtful; see the notes after them.", "structure": {"cell": {"a": 4.537, "b": 5.104, "c": 8.768}, "sites": [["Ni", "4e", 0, 0, 0.1828], ["Pu", "2c", 0, 0.5, 0], ["O", "4g", 0.2143, 0.1718, 0], ["O", "8h", 0.2413, 0.6734, 0.168]], "relaxed_in": "r²SCAN+U (U = 2.4 eV on Ni)", "before_relaxation": {"source": "a calculated one from the Alexandria database", "space_group": "Pnnm", "cell": {"a": 4.637, "b": 5.255, "c": 8.822}, "sites": [["Ni", "4e", 0, 0, 0.1831], ["Pu", "2c", 0, 0.5, 0], ["O", "4g", 0.2091, 0.1744, 0], ["O", "8h", 0.2345, 0.6639, 0.1649]]}}, "values": {"formation_energy_eV_per_atom": -1.655, "energy_above_hull_meV_per_atom": 127, "band_gap_eV": 0.0, "states_at_fermi_level_per_eV_per_atom": 0.3, "unenhanced_sommerfeld_coefficient_mJ_per_K2_per_mol_of_atoms": 0.71, "density_g_per_cm3": 7.48, "volume_Å3_per_atom": 11.28, "magnetic_order": "ferromagnetic", "kind_of_order_is_decided_in_this_method": true, "net_moment_μB_per_formula_unit": 4.0, "formation_energy_with_spin_orbit_eV_per_atom": -1.727, "band_gap_with_spin_orbit_eV": 0.0, "states_at_fermi_level_with_spin_orbit_per_eV_per_atom": 0.33, "dimensions_of_bonding": 3, "is_polar": false, "nearest_neighbours_Å": {"Pu–O": 1.94, "Ni–O": 1.97}, "neighbours": {"Ni": "6 O (2 at 1.97, 2 at 2.00 and 2 at 2.07 Å) [NiO₆ octahedron, angles 79 to 97°]", "Pu": "6 O (2 at 1.94 and 4 at 2.04 Å) [PuO₆ octahedron, angles 84 to 96°]", "O1": "1 Pu at 1.94 Å and 2 Ni at 2.07 Å", "O2": "2 Ni at 1.97 and 2.00 Å and 1 Pu at 2.04 Å"}, "shortest_distances_of_other_pairs_Å": {"Ni–Pu": 3.01, "Ni–Ni": 3.21}, "lowest_mixture_of_other_formulas": [{"formula": "Ni7O8", "space_group": "Fm-3m", "share_of_atoms": 0.476, "formation_energy_eV_per_atom": -1.166, "structure_is_from": "our own calculations"}, {"formula": "PuO2", "space_group": "Fm-3m", "share_of_atoms": 0.333, "formation_energy_eV_per_atom": -3.679, "structure_is_from": "the Materials Project"}, {"formula": "O2", "share_of_atoms": 0.191}], "energy_above_that_mixture_meV_per_atom": 127}, "notes_on_the_results": {"notes": ["Through its 6 O, Ni shares edges with 1 Ni and 2 Pu, and corners with 4 Ni (Ni–O–Ni 131°) and 2 Pu. Through its 6 O, Pu shares edges with 4 Ni, and corners with 4 Ni.", "The formation energy is relative to Ni's fitted energy, distorted δ-Pu (not its usual form, antiferromagnetic in r²SCAN, unlike the real metal) and O₂'s fitted energy.", "Occupations of the d shells' natural orbitals, out of 1 for each spin, with U = 2.4 eV on Ni: Ni, majority 0.99 × 3, 0.94, 0.89 and minority 0.99 × 3, 0.21, 0.18.", "The electrons with a U may settle in several states, and this is the lowest that a search found in this cell.", "The crystal comes out as a metal with its U, which suits insulators: a U favours moments, and an order of charges or orbitals that would open a gap can be missed."]}, "run_times": {"relaxation_and_ground_state": ["The learned potential PET-OMat, first guess at the structure, which DFT may not use (18 atoms): 10 s on 4 vCPUs (Intel Xeon).", "r²SCAN+U single point, 6 runs (18 atoms): from 23 s (36 k-points, spin-polarised, light settings) to 82 s (48 k-points, spin-polarised) on 4 vCPUs (Intel Xeon), summing to 5.3 min.", "r²SCAN+U single point, 37 runs (spin-polarised): from 11 s (18 atoms, 144 k-points, light settings) to 3.5 min (36 atoms, 64 k-points, light settings) on 16 vCPUs, summing to 55 min.", "r²SCAN+U search for the lowest filling of the orbitals, 2 runs (18 atoms, 18 k-points, spin-polarised, light settings): 36 s to 1.9 min each on 4 vCPUs (Intel Xeon).", "r²SCAN+U relaxation, 3 runs (18 atoms, 180 k-points, spin-polarised): from 87 s (8 steps) to 19 min (21 steps) on 16 vCPUs, summing to 23 min.", "r²SCAN+U single point with band energies, 2 runs (18 atoms, 432 k-points, spin-polarised): 91 s (bands at 212 k-points) and 92 s (bands at 25 k-points) on 16 vCPUs (Intel Xeon).", "r²SCAN+U single point with density of states (18 atoms, 108 k-points, 864-point k-mesh for the density of states, spin-polarised): 42 s on 16 vCPUs (Intel Xeon).", "r²SCAN+U+SOC single point with density of states (18 atoms, 108 k-points, 864-point k-mesh for the density of states): 3.0 min on 16 vCPUs (AMD EPYC).", "Together these used 23 vCPU-hours."]}}